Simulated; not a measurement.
{"material": "amorphous SiO₂/largely crystalline HfO₂ with an oxide layer of 75% Ga and 25% Be", "family": "dipole layers between amorphous silica and largely crystalline hafnia", "design": {"dopant": "Be", "codopant": "Ga", "share": 75}, "added_cations_1e14_per_cm2": {"Be": 1.81, "Ga": 5.44}, "method": "Learned potentials made this structure. NEP89 quenched the two films, and PET-MAD relaxed them, and then, with every mass set to 25 u, melted the middle of the stack at 5000 K, held it at 3200 K for 4.5 ps, cooled it to 1400 K in 9 ps and then to 100 K, and relaxed it. r²SCAN at 500 eV (PAW, Γ point, dipole correction) then relaxed it for up to 12 steps, towards 0.12 eV/Å. Atoms tagged 0 stayed where the potentials put them, and those tagged 2 moved as one body. The undoped stacks' and crystalline oxides' values were calculated beforehand in the DFT code, with the same PAW files. A threshold shift is the vacuum step of a blank, which is the same stack with a layer of HfO₂, less this stack's.", "check_against_measurements": "This method missed its check: for six elements, differences between mean shifts were 0.32 V off, where 0.25 was allowed and predicting no change gives 0.44. That supports a large change's direction, and not its size. The other quantities are unchecked. No measured shift was compared for Be. No measured shift was compared for Ga.", "limits": "There is no silicon channel, gate metal or fixed charge, and the layer was put at the interface by hand. The potentials have no explicit long-range electrostatics. PET-MAD's energies favour large dipoles more than r²SCAN's do, so it probably exaggerates differences between layers. The slab's free faces can set its gap. The melt's height is fixed by an assumed volume for each oxide, which the added thickness mostly repeats.", "note": "This is one small glass. Its step scatters from glass to glass by 0.6 to 1.2 V, depending on the layer, so only the mean of many is a prediction. A state's shares are as the DFT code divides it among the atoms, and another division would give other shares.", "zero_of_the_shifts": "The blank only adds HfO₂ to HfO₂, which should shift nothing, yet its vacuum step lies 0.26 ± 0.05 V from that of the stack with no layer, for an unknown cause. So the zero of these shifts is unsure by about that much, and those from the blank were mostly more negative than the measured ones.", "threshold_shift_of_all_cells_V": {"mean": 0.163, "standard_error": 0.08, "cells": 128, "mean_from_the_stack_with_no_layer": 0.428}, "r2SCAN": {"vacuum_step_hafnia_less_silica_eV": -1.804, "slab_gap_eV": 3.777, "highest_filled_state_shares": {"O": 0.95, "Si": 0.0, "Hf": 0.03, "Ga": 0.02, "Be": 0.0}, "lowest_empty_state_shares": {"O": 0.56, "Si": 0.02, "Hf": 0.12, "Ga": 0.29, "Be": 0.01}, "threshold_shift_V": -0.025, "largest_force_left_eV_per_angstrom": 0.046, "dopants": {"Be": {"effective_coordination_number": 2.93, "oxygen_bond_angstrom": 1.559, "share_of_its_oxygens_on_Si": 0.33, "share_of_its_oxygens_on_Hf": 0.5}, "Ga": {"effective_coordination_number": 3.71, "oxygen_bond_angstrom": 1.84, "share_of_its_oxygens_on_Si": 0.29, "share_of_its_oxygens_on_Hf": 0.53}}, "Si_O_Si_bridges": 43, "oxygens_on_one_Si": 10, "O_O_bonds": 0}, "structure_from_the_learned_potentials": {"cell_angstrom": [10.5, 10.5, 28.0], "elements": "O O Si O O Si O O O O Si Si O Si O O Si Si Si O Si O O O Si Si O O O O Si Si O O O O Si O O O O O Si O Si Si O Si O O O O Si O O O O O O O O Si O Si Si Si O O Si O O O O O Hf O O O O O O Hf Hf Hf Hf O Hf Hf O O O O O O O Hf O Hf O O O O O O Hf O Hf Hf O O Hf O Hf O O O O O Hf Hf Hf O O Hf O O O Hf O O O Hf Hf O O Hf O O O O Hf Hf O O Ga Ga O O O O Ga O O O Ga Ga Ga Be Be O O O O", "tags": "1001110011011110011100101001010001101000000101000011000101100111111101012112212121111221111122222121122112221122212211111111222211122122121122221111111111111111111", "positions_angstrom": [[0.911, 10.445, 15.961], [4.109, 6.675, 7.248], [1.584, 4.051, 7.771], [8.545, 7.832, 11.41], [6.554, 6.217, 11.325], [1.528, 4.657, 10.929], [2.352, 7.379, 5.495], [8.678, 5.124, 7.388], [3.651, 2.196, 9.82], [8.868, 3.381, 9.481], [1.629, 8.667, 6.215], [2.138, 9.402, 16.015], [9.65, 10.12, 11.824], [1.271, 9.206, 9.193], [6.786, 1.261, 14.04], [1.655, 8.47, 7.841], [7.398, 9.168, 8.304], [0.293, 0.726, 12.138], [7.206, 7.415, 12.261], [2.453, 3.572, 11.694], [3.836, 0.393, 6.073], [2.869, 3.189, 7.303], [10.423, 1.216, 13.617], [0.127, 3.354, 7.607], [2.988, 7.31, 11.03], [7.943, 5.652, 6.024], [7.91, 9.407, 5.204], [10.234, 9.068, 9.576], [6.96, 10.434, 7.384], [2.056, 8.318, 10.239], [5.672, 6.67, 7.668], [6.789, 10.482, 5.763], [5.194, 10.15, 5.523], [1.827, 0.235, 9.12], [1.832, 0.122, 12.11], [5.534, 3.272, 6.429], [9.053, 9.172, 10.677], [0.074, 8.82, 5.727], [6.182, 8.06, 8.363], [6.534, 6.389, 6.336], [7.602, 4.289, 5.152], [2.514, 9.981, 5.821], [3.943, 3.288, 6.074], [3.955, 10.3, 10.503], [9.007, 8.393, 5.93], [3.316, 9.936, 11.977], [3.984, 0.674, 7.678], [2.973, 6.073, 6.242], [8.116, 2.613, 7.055], [3.692, 1.853, 5.319], [10.468, 4.482, 11.285], [1.757, 4.461, 9.342], [9.042, 3.619, 7.902], [3.614, 4.779, 5.419], [7.008, 1.477, 5.119], [4.266, 6.787, 10.204], [8.846, 6.849, 5.377], [2.051, 6.087, 11.496], [7.661, 7.0, 13.797], [8.65, 8.45, 7.528], [5.913, 5.393, 8.636], [3.394, 0.721, 9.23], [8.305, 3.05, 11.954], [9.526, 3.184, 10.957], [3.91, 3.081, 11.161], [5.471, 5.679, 10.234], [3.824, 7.392, 17.037], [4.847, 4.306, 10.722], [7.038, 2.917, 5.889], [7.794, 9.693, 9.772], [1.665, 5.462, 6.993], [4.657, 2.453, 12.401], [0.45, 5.914, 22.875], [0.063, 4.075, 17.991], [1.885, 3.957, 18.902], [8.09, 7.655, 20.866], [5.37, 0.66, 21.061], [8.834, 9.297, 15.644], [8.134, 2.403, 22.821], [1.393, 9.475, 18.927], [0.444, 2.414, 22.88], [5.311, 9.33, 17.262], [2.562, 7.744, 18.764], [10.44, 5.936, 17.258], [5.278, 5.989, 17.792], [0.443, 9.416, 22.881], [6.842, 4.154, 22.448], [7.841, 7.625, 18.798], [1.38, 5.71, 15.764], [3.303, 10.22, 16.845], [5.727, 4.41, 16.713], [6.822, 5.78, 18.994], [8.09, 4.152, 20.863], [8.134, 9.4, 22.826], [5.369, 4.159, 21.058], [1.592, 7.665, 22.452], [0.119, 0.662, 21.064], [2.616, 0.518, 18.834], [2.84, 7.671, 20.865], [4.105, 2.132, 19.108], [5.78, 9.079, 15.159], [8.09, 0.651, 20.868], [5.369, 7.662, 21.06], [9.122, 2.361, 19.338], [5.105, 2.552, 17.432], [0.117, 7.664, 21.065], [4.254, 2.41, 21.347], [6.84, 7.655, 22.451], [5.939, 0.745, 17.21], [6.858, 2.757, 18.415], [1.59, 0.664, 22.455], [8.139, 5.899, 22.821], [9.505, 2.409, 21.35], [6.77, 9.452, 18.714], [5.693, 2.408, 22.875], [2.885, 9.416, 22.826], [8.57, 5.008, 16.762], [1.445, 2.048, 18.767], [8.399, 4.153, 18.714], [10.03, 9.44, 17.258], [10.322, 1.716, 15.48], [3.232, 4.012, 17.408], [9.266, 7.563, 17.381], [7.828, 0.835, 18.671], [2.841, 4.162, 20.862], [2.89, 5.914, 22.816], [2.888, 2.417, 22.824], [9.507, 5.908, 21.349], [3.721, 5.304, 14.809], [4.074, 9.307, 19.118], [3.995, 6.1, 19.284], [9.503, 9.411, 21.352], [6.839, 0.654, 22.452], [9.175, 9.482, 19.138], [5.697, 5.908, 22.872], [4.257, 5.911, 21.344], [9.308, 5.957, 19.266], [0.119, 4.159, 21.064], [1.444, 6.077, 18.668], [1.349, 8.181, 16.884], [1.595, 4.162, 22.45], [4.253, 9.412, 21.351], [5.692, 9.407, 22.879], [2.84, 0.668, 20.869], [7.745, 2.691, 13.585], [2.817, 6.874, 15.452], [4.272, 10.369, 13.278], [2.675, 8.551, 14.762], [6.961, 4.298, 14.336], [6.443, 7.543, 17.171], [7.502, 8.359, 14.98], [3.414, 8.313, 12.236], [6.206, 8.65, 12.521], [9.201, 0.866, 17.18], [2.472, 4.123, 15.692], [5.025, 1.479, 13.845], [5.27, 4.296, 14.878], [5.382, 9.248, 13.632], [8.128, 4.312, 15.468], [0.058, 1.907, 11.041], [4.488, 2.607, 15.289], [1.415, 2.75, 15.496], [8.938, 3.073, 15.021]]}, "structure_after_r2SCAN": {"cell_angstrom": [10.5, 10.5, 28.0], "elements": "O O Si O O Si O O O O Si Si O Si O O Si Si Si O Si O O O Si Si O O O O Si Si O O O O Si O O O O O Si O Si Si O Si O O O O Si O O O O O O O O Si O Si Si Si O O Si O O O O O Hf O O O O O O Hf Hf Hf Hf O Hf Hf O O O O O O O Hf O Hf O O O O O O Hf O Hf Hf O O Hf O Hf O O O O O Hf Hf Hf O O Hf O O O Hf O O O Hf Hf O O Hf O O O O Hf Hf O O Ga Ga O O O O Ga O O O Ga Ga Ga Be Be O O O O", "tags": "1001110011011110011100101001010001101000000101000011000101100111111101012112212121111221111122222121122112221122212211111111222211122122121122221111111111111111111", "positions_angstrom": [[1.007, 10.099, 15.82], [4.109, 6.675, 7.248], [1.584, 4.051, 7.771], [8.58, 7.681, 11.236], [6.543, 6.106, 11.263], [1.534, 4.52, 10.949], [2.352, 7.379, 5.495], [8.678, 5.124, 7.388], [3.726, 2.067, 9.882], [8.888, 3.329, 9.476], [1.629, 8.667, 6.215], [2.241, 9.063, 15.889], [9.667, 9.946, 11.847], [1.279, 9.164, 9.204], [6.858, 0.913, 13.915], [1.655, 8.47, 7.841], [7.398, 9.168, 8.304], [0.334, 0.556, 12.071], [7.287, 7.256, 12.148], [2.493, 3.45, 11.694], [3.836, 0.393, 6.073], [2.869, 3.189, 7.303], [10.512, 1.071, 13.546], [0.127, 3.354, 7.607], [2.933, 7.162, 10.994], [7.943, 5.652, 6.024], [7.91, 9.407, 5.204], [10.23, 9.1, 9.526], [6.96, 10.434, 7.384], [1.979, 8.184, 10.24], [5.672, 6.67, 7.668], [6.789, 10.482, 5.763], [5.194, 10.15, 5.523], [1.868, 0.178, 9.16], [1.873, -0.052, 12.04], [5.534, 3.272, 6.429], [9.059, 9.092, 10.63], [0.074, 8.82, 5.727], [6.182, 8.06, 8.363], [6.534, 6.389, 6.336], [7.602, 4.289, 5.152], [2.514, 9.981, 5.821], [3.943, 3.288, 6.074], [4.013, 10.136, 10.441], [9.007, 8.393, 5.93], [3.351, 9.761, 11.898], [3.984, 0.674, 7.678], [2.973, 6.073, 6.242], [8.116, 2.613, 7.055], [3.692, 1.853, 5.319], [10.493, 4.276, 11.335], [1.762, 4.409, 9.354], [9.042, 3.619, 7.902], [3.614, 4.779, 5.419], [7.008, 1.477, 5.119], [4.192, 6.631, 10.155], [8.846, 6.849, 5.377], [2.015, 5.958, 11.532], [7.796, 6.79, 13.637], [8.65, 8.45, 7.528], [5.913, 5.393, 8.636], [3.437, 0.632, 9.232], [8.352, 2.756, 11.907], [9.56, 2.998, 10.918], [3.967, 2.984, 11.193], [5.442, 5.583, 10.204], [3.907, 7.028, 16.931], [4.888, 4.189, 10.7], [7.038, 2.917, 5.889], [7.794, 9.677, 9.78], [1.665, 5.462, 6.993], [4.72, 2.43, 12.483], [0.52, 5.532, 22.753], [0.141, 3.708, 17.857], [1.955, 3.607, 18.786], [8.16, 7.273, 20.744], [5.44, 0.278, 20.94], [8.935, 9.008, 15.527], [8.205, 2.021, 22.699], [1.48, 9.115, 18.806], [0.515, 2.032, 22.758], [5.402, 8.983, 17.176], [2.648, 7.372, 18.643], [10.518, 5.576, 17.129], [5.365, 5.62, 17.68], [0.513, 9.034, 22.76], [6.913, 3.772, 22.326], [7.93, 7.259, 18.668], [1.492, 5.349, 15.672], [3.393, 9.881, 16.739], [5.844, 4.053, 16.596], [6.905, 5.406, 18.881], [8.161, 3.77, 20.741], [8.205, 9.018, 22.705], [5.44, 3.777, 20.936], [1.662, 7.283, 22.33], [0.19, 0.28, 20.942], [2.693, 0.164, 18.712], [2.91, 7.289, 20.744], [4.205, 1.737, 18.989], [5.836, 8.784, 15.069], [8.16, 0.269, 20.746], [5.44, 7.281, 20.938], [9.205, 1.995, 19.225], [5.208, 2.19, 17.322], [0.188, 7.282, 20.944], [4.324, 2.028, 21.225], [6.911, 7.273, 22.329], [6.052, 0.393, 17.094], [6.957, 2.402, 18.291], [1.66, 0.282, 22.334], [8.21, 5.517, 22.699], [9.576, 2.027, 21.228], [6.863, 9.099, 18.612], [5.764, 2.026, 22.753], [2.956, 9.034, 22.704], [8.642, 4.692, 16.66], [1.529, 1.696, 18.68], [8.483, 3.793, 18.595], [10.135, 9.08, 17.147], [10.433, 1.397, 15.448], [3.335, 3.679, 17.327], [9.367, 7.218, 17.253], [7.918, 0.477, 18.554], [2.911, 3.78, 20.74], [2.961, 5.532, 22.694], [2.958, 2.035, 22.702], [9.578, 5.526, 21.227], [3.834, 4.972, 14.7], [4.156, 8.938, 19.007], [4.076, 5.734, 19.17], [9.574, 9.029, 21.231], [6.909, 0.272, 22.331], [9.266, 9.101, 19.024], [5.767, 5.526, 22.75], [4.328, 5.529, 21.222], [9.395, 5.595, 19.139], [0.19, 3.777, 20.942], [1.511, 5.721, 18.548], [1.452, 7.841, 16.752], [1.665, 3.78, 22.328], [4.323, 9.03, 21.229], [5.763, 9.026, 22.757], [2.911, 0.286, 20.747], [7.859, 2.342, 13.541], [2.913, 6.525, 15.347], [4.313, 10.166, 13.198], [2.808, 8.206, 14.658], [7.067, 3.982, 14.234], [6.5, 7.192, 17.101], [7.584, 8.192, 14.761], [3.461, 8.151, 12.161], [6.331, 8.51, 12.487], [9.321, 0.505, 17.101], [2.607, 3.779, 15.588], [5.112, 1.229, 13.751], [5.37, 3.956, 14.749], [5.412, 9.029, 13.562], [8.18, 3.975, 15.397], [0.094, 1.712, 10.944], [4.565, 2.282, 15.227], [1.538, 2.402, 15.485], [8.972, 2.698, 15.034]]}, "run_times": ["melt and quench of 2 cells with the learned potential PET-MAD, 64 runs (163 atoms): 2,956 to 6,486 s each on 4 vCPUs (AMD EPYC).", "r²SCAN relaxation, 128 runs (163 atoms): 114 to 1,093 s each on 16 vCPUs (AMD EPYC, Intel Xeon).", "HSE06 single point, 4 runs (163 atoms): 380 to 1,127 s each on 16 vCPUs (AMD EPYC, Intel Xeon)."]}